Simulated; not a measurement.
{"formula": "MnPt5Zn4", "space_group": "P4/mmm", "property": "orbital make-up of the electronic states", "method": {"name": "r²SCAN, with Löwdin's projections of the states", "program": "our DFT code", "known_error": "In our tests on 61 crystals, our DFT code and VASP agreed within 0.05 eV on a centre and 1 point on a share nine times in ten, but another choice of orbitals often changes a share by 10 to 60% of itself, and typically moves a centre by 0.1 eV, or by 0.3 for an early metal's d and 0.7 for a metal's p."}, "notes": ["Our DFT code projects the states on free atoms' orbitals, made orthogonal by Löwdin's method, and our own script averages over energy, so counts and shares are approximate.", "A shell's centre is the mean energy of the middle 80% of its filled states, over all its element's atoms, and its marks are the means around their 10% and 90% points. Its count includes its share of the bonds, so a formally empty shell has one too.", "In our tests against measurement (in arXiv:1505.05245 and arXiv:2007.11150), r²SCAN put the d states of Zn and Cd 1.6 to 3.2 eV too high.", "Energies are from the Fermi level, and states are counted down to −12 eV, or −17 for Zn 3d. A shell may have gaps between its marks, so its centre is a mean and needn't be a level. Weight in a distant band can pull a mark far out, and the centre too.", "Densities of states are of both spins, and are converged to about 5%, except beside narrow peaks and in dips. Those at the Fermi level are averaged over about 0.1 eV, so beside a steep edge they take in its tail.", "These states are calculated without spin–orbit coupling, which would split Pt 5d.", "The remaining notes are on the crystal's structure and ground state.", "r²SCAN can give a metal moments that are too large, or that the real one lacks, and can choose the wrong order."], "caution": "Some of these results are doubtful; see the notes after them.", "structure": {"cell": {"a": 2.852, "c": 17.546}, "sites": [["Mn", "1a", 0, 0, 0], ["Pt", "1d", 0.5, 0.5, 0.5], ["Pt", "2h", 0.5, 0.5, 0.1037], ["Pt", "2h", 0.5, 0.5, 0.3016], ["Zn", "2g", 0, 0, 0.2029], ["Zn", "2g", 0, 0, 0.4008]], "relaxed_in": "r²SCAN", "starting_structure": "a calculated one from the Alexandria database"}, "values": {"filled_shells": {"Mn 3d": {"electrons_per_atom": 5.5, "centre_eV": -3.25, "lower_mark_eV": -5.1, "upper_mark_eV": -1.3}, "Pt 5d": {"electrons_per_atom": 9.3, "centre_eV": -3.4, "lower_mark_eV": -6.0, "upper_mark_eV": -1.6}, "Zn 3d": {"electrons_per_atom": 10.0, "centre_eV": -7.39, "lower_mark_eV": -7.9, "upper_mark_eV": -6.2}}, "states_at_the_fermi_level_per_eV_per_atom": 0.23, "mean_states_per_eV_per_atom_in_ranges_from_the_fermi_level": {"−1.5 to 0 eV": 0.43, "−0.3 to 0 eV": 0.25, "0 to 0.3 eV": 0.18, "0 to 1.5 eV": 0.27}, "shares_at_the_fermi_level_percent": {"Pt 5d": 39, "Mn 3d": 9, "Zn 3d": 1, "the rest": 51}, "states_at_the_fermi_level_per_eV_per_atom_of_its_element": {"Mn 3d": 0.21, "Pt 5d": 0.18, "Zn 3d": 0.009}}, "ground_state": {"method": "r²SCAN", "program": "our DFT code", "energy_above_hull_meV_per_atom": 1, "magnetic_order": "antiferromagnetic"}, "notes_on_the_results": {"notes": ["Within 1.5 eV of the Fermi level the density of states, per eV and atom and averaged over about 0.1 eV, is highest (0.82) at the lower end of that range. Within 1.5 eV of the Fermi level it is lowest (0.15) at +0.30 eV.", "The rest of the states lies in shells that aren't named, such as most elements' outer s, or in no orbital, as between the atoms. At the Fermi level it is so large that the named shells are a poor description. Most metals' empty p shells aren't projected on, so their neighbours' counts and shares take in part of that weight."]}, "run_times": {"this_property": ["Our DFT code, r²SCAN single point with density of states (20 atoms, 9×9×9 k-mesh, 16×16×16 k-mesh for the density of states, spin-polarised): 3.1 min on 16 vCPUs (AMD EPYC)."]}}